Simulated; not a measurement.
{"material": "amorphous SiO₂/largely crystalline HfO₂ with an oxide layer of 75% Pb and 25% Ta", "family": "dipole layers between amorphous silica and largely crystalline hafnia", "design": {"dopant": "Pb", "codopant": "Ta", "share": 25}, "added_cations_1e14_per_cm2": {"Pb": 5.44, "Ta": 1.81}, "method": "Learned potentials made this structure. NEP89 quenched the two films, and PET-MAD relaxed them, and then, with every mass set to 25 u, melted the middle of the stack at 5000 K, held it at 3200 K for 4.5 ps, cooled it to 1400 K in 9 ps and then to 100 K, and relaxed it. r²SCAN at 500 eV (PAW, Γ point, dipole correction) then relaxed it for up to 12 steps, towards 0.12 eV/Å. Atoms tagged 0 stayed where the potentials put them, and those tagged 2 moved as one body. The undoped stacks' and crystalline oxides' values were calculated beforehand in the DFT code, with the same PAW files. A threshold shift is the vacuum step of a blank, which is the same stack with a layer of HfO₂, less this stack's.", "check_against_measurements": "This method missed its check: for six elements, differences between mean shifts were 0.32 V off, where 0.25 was allowed and predicting no change gives 0.44. That supports a large change's direction, and not its size. The other quantities are unchecked. No measured shift was compared for Pb.", "limits": "There is no silicon channel, gate metal or fixed charge, and the layer was put at the interface by hand. The potentials have no explicit long-range electrostatics. PET-MAD's energies favour large dipoles more than r²SCAN's do, so it probably exaggerates differences between layers. The slab's free faces can set its gap. The melt's height is fixed by an assumed volume for each oxide, which the added thickness mostly repeats.", "note": "This is one small glass. Its step scatters from glass to glass by 0.6 to 1.2 V, depending on the layer, so only the mean of many is a prediction. A state's shares are as the DFT code divides it among the atoms, and another division would give other shares.", "zero_of_the_shifts": "The blank only adds HfO₂ to HfO₂, which should shift nothing, yet its vacuum step lies 0.26 ± 0.05 V from that of the stack with no layer, for an unknown cause. So the zero of these shifts is unsure by about that much, and those from the blank were mostly more negative than the measured ones.", "threshold_shift_of_all_cells_V": {"mean": -0.718, "standard_error": 0.073, "cells": 128, "mean_from_the_stack_with_no_layer": -0.453}, "r2SCAN": {"vacuum_step_hafnia_less_silica_eV": -2.571, "slab_gap_eV": 2.8, "highest_filled_state_shares": {"O": 0.67, "Si": 0.03, "Hf": 0.0, "Pb": 0.29, "Ta": 0.0}, "lowest_empty_state_shares": {"O": 0.39, "Si": 0.0, "Hf": 0.6, "Pb": 0.0, "Ta": 0.01}, "threshold_shift_V": 1.655, "largest_force_left_eV_per_angstrom": 0.094, "dopants": {"Pb": {"effective_coordination_number": 3.77, "oxygen_bond_angstrom": 2.376, "share_of_its_oxygens_on_Si": 0.53, "share_of_its_oxygens_on_Hf": 0.68}, "Ta": {"effective_coordination_number": 4.89, "oxygen_bond_angstrom": 1.944, "share_of_its_oxygens_on_Si": 0.0, "share_of_its_oxygens_on_Hf": 0.91}}, "Si_O_Si_bridges": 43, "oxygens_on_one_Si": 10, "O_O_bonds": 0}, "structure_from_the_learned_potentials": {"cell_angstrom": [10.5, 10.5, 30.0], "elements": "O O O O O O O O O O Si O O Si O Si O Si Si Si O O Si O Si Si O O O O O O O O O Si Si Si Si O O O O Si Si Si Si O O O O O O Si O Si Si Si O Si Si O O O Si O O O O O O O O O Hf O O Hf O O O O Hf Hf O Hf Hf O O O O O O O Hf Hf Hf O O O Hf O O O O Hf O O O O O Hf Hf O O O O Hf O O O Hf Hf O O Hf Hf O O O Hf O Hf O O Hf Hf O Hf O Hf O O O O O O Pb Ta Pb O O Pb Pb O O O O Pb O Ta Pb O", "tags": "1111110101100110011011001100011111101000000011001010110101000101010000002122121222221111211211111221122111122212122222112121221122222111112122111111111111111111111", "positions_angstrom": [[3.022, 6.27, 17.442], [4.6, 6.467, 12.91], [9.705, 10.21, 10.935], [1.509, 0.377, 9.787], [10.145, 4.703, 10.883], [8.394, 0.731, 15.341], [4.453, 9.65, 6.854], [4.958, 10.291, 15.444], [8.537, 1.467, 6.406], [9.433, 8.269, 13.378], [3.506, 5.562, 12.094], [7.376, 3.233, 5.093], [0.946, 4.693, 7.095], [4.032, 2.476, 12.257], [6.114, 0.203, 10.748], [6.876, 3.673, 9.016], [5.668, 2.308, 6.618], [6.659, 1.223, 11.921], [1.593, 1.942, 10.264], [7.638, 4.477, 6.134], [7.562, 4.671, 10.07], [6.996, 2.11, 9.416], [7.037, 1.801, 5.878], [3.736, 7.984, 8.914], [4.904, 10.467, 13.831], [0.002, 10.29, 9.539], [4.227, 7.091, 6.507], [0.634, 2.072, 6.686], [2.06, 8.692, 6.988], [10.386, 0.635, 13.261], [2.004, 6.006, 12.366], [3.97, 5.756, 10.494], [8.216, 1.655, 11.946], [0.266, 2.127, 11.198], [8.907, 5.782, 13.465], [10.15, 5.696, 7.118], [8.531, 7.131, 12.628], [1.544, 3.213, 7.424], [5.978, 0.838, 9.265], [6.539, 0.26, 5.501], [0.088, 8.867, 8.82], [5.784, 6.479, 8.483], [7.687, 3.846, 7.632], [4.573, 2.698, 7.744], [5.464, 7.754, 12.452], [4.747, 6.949, 9.684], [0.469, 8.68, 7.238], [9.09, 5.178, 5.993], [5.499, 7.819, 10.827], [5.279, 3.87, 8.658], [6.379, 0.471, 13.329], [10.352, 9.984, 6.462], [2.964, 2.13, 11.09], [9.726, 1.056, 11.875], [9.738, 0.863, 8.593], [8.539, 10.433, 16.753], [5.798, 6.813, 6.876], [9.007, 5.507, 10.153], [4.536, 1.378, 8.7], [9.944, 0.983, 6.992], [3.575, 8.362, 7.324], [8.666, 6.886, 11.009], [6.461, 5.6, 6.047], [3.912, 1.237, 13.376], [6.073, 9.755, 6.718], [5.616, 2.483, 11.843], [9.519, 5.755, 8.612], [6.605, 8.215, 6.566], [3.15, 3.108, 7.083], [6.627, 10.364, 8.133], [1.504, 2.949, 9.012], [10.481, 7.232, 6.721], [4.678, 1.376, 23.09], [4.611, 7.961, 19.098], [1.176, 8.098, 24.479], [1.173, 9.351, 22.896], [10.022, 10.468, 21.258], [6.424, 5.513, 23.379], [9.902, 5.808, 17.545], [1.178, 6.626, 23.092], [6.424, 4.138, 24.849], [8.172, 9.353, 22.896], [9.925, 5.515, 23.379], [4.677, 2.846, 24.481], [6.361, 10.489, 21.267], [9.916, 1.018, 19.46], [1.404, 3.956, 20.738], [9.896, 4.971, 21.021], [8.175, 6.629, 23.089], [2.958, 5.352, 21.215], [2.906, 8.0, 20.926], [1.178, 4.1, 22.899], [6.412, 5.297, 21.356], [6.058, 2.335, 17.947], [9.852, 6.412, 19.449], [1.182, 9.058, 20.729], [5.09, 9.232, 17.327], [2.927, 1.698, 24.907], [2.925, 4.139, 24.858], [6.384, 7.946, 20.763], [7.935, 4.034, 20.776], [9.921, 1.7, 24.906], [2.927, 6.95, 24.907], [4.994, 10.446, 19.041], [3.117, 9.222, 17.253], [3.04, 6.593, 19.412], [3.178, 2.914, 20.499], [6.425, 9.39, 24.855], [8.176, 1.381, 23.081], [4.676, 6.628, 23.088], [2.922, 0.014, 21.086], [9.923, 0.264, 23.38], [4.732, 4.121, 20.822], [6.424, 6.947, 24.906], [9.925, 6.949, 24.905], [4.681, 9.352, 22.894], [4.672, 4.101, 22.898], [2.925, 0.264, 23.379], [1.093, 7.626, 19.006], [0.775, 2.409, 19.746], [1.174, 1.376, 23.096], [4.628, 9.281, 20.759], [4.677, 8.097, 24.479], [6.187, 2.771, 20.725], [2.926, 9.39, 24.848], [8.175, 2.848, 24.475], [1.137, 9.046, 17.073], [1.074, 10.272, 15.571], [8.175, 4.105, 22.893], [6.43, 1.696, 24.904], [8.174, 8.098, 24.48], [9.924, 4.141, 24.851], [6.428, 0.261, 23.379], [8.474, 2.374, 19.862], [4.886, 5.457, 19.3], [8.2, 8.979, 20.839], [6.661, 1.234, 19.411], [8.19, 10.334, 19.441], [1.175, 2.849, 24.484], [1.38, 5.128, 19.111], [2.926, 5.511, 23.384], [9.92, 9.391, 24.852], [9.988, 7.881, 21.014], [1.426, 4.254, 15.957], [7.776, 5.277, 19.215], [9.41, 9.066, 16.849], [0.896, 7.314, 15.954], [0.972, 9.092, 13.458], [6.43, 6.786, 19.148], [0.029, 1.763, 15.235], [6.963, 10.316, 17.238], [3.717, 4.006, 12.661], [2.862, 1.305, 18.919], [0.334, 4.58, 12.897], [6.984, 7.632, 12.98], [4.658, 9.053, 13.08], [9.481, 1.056, 17.527], [6.285, 7.494, 17.412], [8.815, 7.063, 15.671], [0.971, 10.17, 18.97], [1.293, 5.684, 16.974], [6.4, 1.918, 15.807], [8.263, 7.651, 19.211]]}, "structure_after_r2SCAN": {"cell_angstrom": [10.5, 10.5, 30.0], "elements": "O O O O O O O O O O Si O O Si O Si O Si Si Si O O Si O Si Si O O O O O O O O O Si Si Si Si O O O O Si Si Si Si O O O O O O Si O Si Si Si O Si Si O O O Si O O O O O O O O O Hf O O Hf O O O O Hf Hf O Hf Hf O O O O O O O Hf Hf Hf O O O Hf O O O O Hf O O O O O Hf Hf O O O O Hf O O O Hf Hf O O Hf Hf O O O Hf O Hf O O Hf Hf O Hf O Hf O O O O O O Pb Ta Pb O O Pb Pb O O O O Pb O Ta Pb O", "tags": "1111110101100110011011001100011111101000000011001010110101000101010000002122121222221111211211111221122111122212122222112121221122222111112122111111111111111111111", "positions_angstrom": [[2.91, 6.708, 17.432], [4.595, 6.49, 12.926], [9.742, 10.23, 10.956], [1.516, 0.382, 9.775], [10.118, 4.717, 10.902], [8.207, 1.108, 15.352], [4.453, 9.65, 6.854], [4.902, 10.388, 15.411], [8.537, 1.467, 6.406], [9.396, 8.411, 13.315], [3.497, 5.6, 12.088], [7.376, 3.233, 5.093], [0.946, 4.693, 7.095], [4.019, 2.514, 12.231], [6.09, 0.218, 10.757], [6.876, 3.673, 9.016], [5.668, 2.308, 6.618], [6.641, 1.264, 11.9], [1.597, 1.942, 10.254], [7.638, 4.477, 6.134], [7.552, 4.683, 10.071], [6.995, 2.111, 9.424], [7.037, 1.801, 5.878], [3.736, 7.984, 8.914], [4.9, 10.521, 13.796], [0.01, 10.293, 9.535], [4.227, 7.091, 6.507], [0.634, 2.072, 6.686], [2.06, 8.692, 6.988], [10.256, 0.729, 13.312], [2.005, 6.08, 12.358], [3.97, 5.769, 10.498], [8.195, 1.694, 11.889], [0.288, 2.132, 11.215], [8.964, 5.926, 13.529], [10.15, 5.696, 7.118], [8.536, 7.199, 12.607], [1.544, 3.213, 7.424], [5.978, 0.838, 9.265], [6.539, 0.26, 5.501], [0.088, 8.867, 8.82], [5.784, 6.479, 8.483], [7.687, 3.846, 7.632], [4.573, 2.698, 7.744], [5.458, 7.774, 12.448], [4.748, 6.953, 9.677], [0.469, 8.68, 7.238], [9.09, 5.178, 5.993], [5.5, 7.821, 10.829], [5.279, 3.87, 8.658], [6.373, 0.532, 13.325], [10.352, 9.984, 6.462], [2.972, 2.14, 11.066], [9.702, 1.095, 11.86], [9.738, 0.863, 8.593], [8.384, 10.83, 16.769], [5.798, 6.813, 6.876], [8.994, 5.516, 10.145], [4.536, 1.378, 8.7], [9.944, 0.983, 6.992], [3.575, 8.362, 7.324], [8.657, 6.902, 11.005], [6.461, 5.6, 6.047], [3.896, 1.275, 13.347], [6.073, 9.755, 6.718], [5.603, 2.528, 11.831], [9.519, 5.755, 8.612], [6.605, 8.215, 6.566], [3.15, 3.108, 7.083], [6.627, 10.364, 8.133], [1.504, 2.949, 9.012], [10.481, 7.232, 6.721], [4.576, 1.811, 23.086], [4.523, 8.373, 19.124], [1.074, 8.532, 24.475], [1.072, 9.786, 22.892], [9.908, 10.905, 21.257], [6.323, 5.948, 23.375], [9.806, 6.307, 17.53], [1.076, 7.061, 23.088], [6.322, 4.573, 24.845], [8.07, 9.788, 22.892], [9.824, 5.949, 23.375], [4.576, 3.28, 24.477], [6.258, 10.929, 21.265], [9.797, 1.45, 19.447], [1.299, 4.395, 20.722], [9.796, 5.404, 21.027], [8.073, 7.064, 23.085], [2.853, 5.795, 21.216], [2.798, 8.441, 20.916], [1.077, 4.535, 22.895], [6.317, 5.73, 21.348], [5.93, 2.7, 17.861], [9.752, 6.849, 19.446], [1.072, 9.491, 20.728], [4.975, 9.593, 17.338], [2.826, 2.133, 24.903], [2.824, 4.574, 24.854], [6.273, 8.38, 20.782], [7.836, 4.452, 20.758], [9.819, 2.134, 24.902], [2.826, 7.384, 24.903], [4.855, 10.883, 19.056], [2.992, 9.663, 17.355], [2.934, 7.027, 19.398], [3.073, 3.37, 20.448], [6.323, 9.824, 24.85], [8.074, 1.816, 23.077], [4.574, 7.063, 23.084], [2.813, 0.453, 21.107], [9.822, 0.698, 23.376], [4.623, 4.553, 20.817], [6.323, 7.382, 24.902], [9.824, 7.384, 24.901], [4.58, 9.787, 22.89], [4.571, 4.536, 22.894], [2.824, 0.698, 23.375], [0.99, 8.059, 19.032], [0.645, 2.834, 19.8], [1.073, 1.811, 23.092], [4.522, 9.719, 20.759], [4.576, 8.532, 24.475], [6.069, 3.214, 20.65], [2.824, 9.825, 24.844], [8.074, 3.282, 24.471], [1.018, 9.478, 17.08], [1.027, 10.688, 15.601], [8.074, 4.54, 22.889], [6.328, 2.131, 24.9], [8.073, 8.533, 24.476], [9.822, 4.576, 24.846], [6.326, 0.696, 23.374], [8.352, 2.806, 19.823], [4.778, 5.875, 19.298], [8.096, 9.41, 20.841], [6.548, 1.651, 19.356], [8.086, 10.748, 19.442], [1.074, 3.284, 24.479], [1.267, 5.552, 19.091], [2.825, 5.946, 23.38], [9.819, 9.825, 24.848], [9.89, 8.308, 21.028], [1.269, 4.726, 15.883], [7.695, 5.688, 19.211], [9.288, 9.481, 16.833], [0.815, 7.769, 15.916], [0.934, 9.256, 13.515], [6.333, 7.2, 19.182], [-0.128, 2.064, 15.151], [6.821, 10.699, 17.298], [3.673, 4.036, 12.647], [2.765, 1.713, 18.885], [0.358, 4.673, 12.894], [6.98, 7.658, 12.991], [4.672, 9.087, 13.078], [9.322, 1.466, 17.525], [6.181, 7.859, 17.438], [8.686, 7.462, 15.573], [0.843, 10.603, 18.974], [1.179, 6.13, 16.934], [6.21, 2.28, 15.72], [8.156, 8.075, 19.24]]}, "run_times": ["melt and quench of 2 cells with the learned potential PET-MAD, 64 runs (163 atoms): 2,686 to 6,185 s each on 4 vCPUs (AMD EPYC).", "r²SCAN relaxation, 128 runs (163 atoms): 104 to 767 s each on 16 vCPUs (AMD EPYC, Intel Xeon).", "HSE06 single point, 4 runs (163 atoms): 394 to 766 s each on 16 vCPUs (AMD EPYC, Intel Xeon)."]}